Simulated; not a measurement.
{"formula": "Cs2NaBiBr6", "space_group": "P2_1/c", "property": "refractive index and optical absorption", "method": {"name": "r²SCAN with spin–orbit coupling, by independent particles, with the shift that would give HSE06's gap without the coupling, and without excitons, local fields or phonons", "program": "dft", "known_error": "In our tests it missed 15 measured gaps of compounds of Tl, Pb or Bi by 0.4 eV on average, mostly too low, and eight refractive indices were 4% too high."}, "notes": ["Each transition is smeared by 0.1 eV, which limits how well an onset is placed.", "The remaining notes are on the crystal's structure and ground state.", "Without spin–orbit coupling, the gap in r²SCAN+rVV10 of a compound of Pb, Bi or Po can be far wider than the real one, as it is in PbTe and Bi₂Te₃.", "With spin–orbit coupling a gap in r²SCAN+rVV10 is usually too narrow, so it needn't be nearer the real one than the gap without."], "structure": {"cell": {"a": 7.967, "b": 7.98, "c": 13.89, "beta": 124.82}, "sites": [["Cs", "4e", 0.2422, 0.0325, 0.7496], ["Na", "2a", 0, 0, 0], ["Bi", "2d", 0.5, 0, 0.5], ["Br", "4e", 0.1927, 0.2136, 0.4768], ["Br", "4e", 0.2678, 0.7148, 0.4805], ["Br", "4e", 0.2935, -0.004, 0.2517]], "relaxed_in": "r²SCAN+rVV10", "starting_structure": "a calculated one from the Alexandria database"}, "values": {"refractive_index_at_long_wavelengths": 1.96, "electronic_permittivity": 3.82, "refractive_index_at_589_nm": 2.07, "birefringence_at_long_wavelengths": 0.005, "birefringence_at_589_nm": 0.006, "abbe_number": 9.8, "onset_of_direct_absorption_at_1_per_μm_eV": 3.22, "onset_above_band_gap_eV": 0.09, "onset_of_direct_absorption_at_10_per_μm_eV": 3.33, "direct_absorption_at_589_nm_per_μm": 0, "efficiency_of_an_ideal_solar_cell_0.5_μm_thick_by_direct_absorption_percent": 2.8}, "ground_state": {"method": "r²SCAN+rVV10", "program": "dft", "energy_above_hull_meV_per_atom": 5, "magnetic_order": "none"}, "notes_on_the_results": {"notes": ["Every transition is moved up by 0.41 eV, which without the coupling would make the least direct gap 4.15 eV, as in HSE06. The coupling narrows r²SCAN's least direct gap by 1.01 eV, to 2.73 eV, which the shift makes 3.14 eV. It narrows r²SCAN's band gap by 0.84 eV, and the same change turns the 3.96 eV in HSE06 into 3.12 eV.", "The polarisations' onsets lie close together: their spread, from where one reaches 1 per μm to where all do, is 0.03 eV.", "Up to 10 eV, the mean ε₂, smoothed by 0.1 eV, has 5 peaks, of which the lowest in energy and the most prominent are 4.7 at 3.5 eV, 3.5 at 5.4 eV, 2.9 at 6.1 eV and 4.0 at 8.3 eV.", "Sunlight (AM1.5G) offers 1.3 mA/cm² above the band gap of 3.12 eV, of which a film 500 nm thick on a mirror, with no reflection at its front, absorbs 1.1. With only the radiative loss of a perfect absorber with that gap, a film's efficiency would be 2.8%.", "Without the coupling, by the same functional and shift, absorption would reach 1 per μm at 4.15 eV, which is 0.19 eV above its band gap of 3.96 eV; the index at 589 nm would be 1.99; the Abbe number would be 16.8; a film's efficiency would be 0.0%."]}, "run_times": {"this_property": ["r²SCAN single point (20 atoms, 18 k-points): 18 s on 4 vCPUs (Intel Xeon).", "r²SCAN single point (20 atoms, 60 k-points): 13 s on 16 vCPUs (Intel Xeon).", "r²SCAN single point with band energies, 2 runs (20 atoms, 18 k-points): 20 s (bands at 47 k-points) and 22 s (bands at 36 k-points) on 16 vCPUs (Intel Xeon).", "HSE06 single point with band energies (20 atoms, 8 k-points, bands at 6 k-points): 40 s on 32 vCPUs (Intel Xeon).", "r²SCAN+SOC single point with band energies (20 atoms, 18 k-points, with a search for the band edges over many further k-points): 22 s on 16 vCPUs (Intel Xeon).", "r²SCAN+SOC single point with independent-particle optics (20 atoms, 36 k-points, 288-point k-mesh for the optics, 414 bands): 10 min on 16 vCPUs (Intel Xeon).", "r²SCAN single point with independent-particle optics (20 atoms, 36 k-points, 288-point k-mesh for the optics, 207 bands): 79 s on 16 vCPUs (Intel Xeon).", "r²SCAN single point with independent-particle optics (20 atoms, 24 k-points, 12-point k-mesh for the optics, 207 bands, k·p interpolation between the k-points): 3.6 min on 4 vCPUs (Intel Xeon).", "Together these used 4.0 vCPU-hours."]}}